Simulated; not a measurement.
{"formula": "Cs2PbO2", "space_group": "P-1", "property": "Bader charges", "method": {"name": "r²SCAN+rVV10, with Bader's analysis of the density", "program": "our DFT code", "known_error": "In our tests on over 100 crystals, our DFT code's and VASP's mean charges of an element differed by 0.01 e in the median, and by about 0.3 e at most, in perchlorates, where our DFT code's match a calculation with all the electrons."}, "notes": ["A Bader charge is not an oxidation state: in a salt it's usually smaller, and in an alloy it also counts how the atoms share the space.", "Our own script averages the atoms' charges, and gives any maximum of the density on a bond between two like atoms of a non-metal or metalloid to those atoms.", "The values leave out spin–orbit coupling.", "The remaining notes are on the crystal's structure and ground state.", "The gap in r²SCAN+rVV10 is typically 20 to 30% too narrow, by our tests."], "structure": {"cell": {"a": 7.798, "b": 8.022, "c": 10.778, "alpha": 77.19, "beta": 70.15, "gamma": 60.8}, "sites": [["Cs", "2i", -0.0023, 0.2501, 0.497], ["Cs", "2i", 0.012, 0.0545, 0.1774], ["Cs", "2i", 0.4643, 0.9278, 0.8616], ["Cs", "2i", 0.4947, 0.4424, 0.8132], ["Pb", "2i", 0.0349, 0.5575, 0.1259], ["Pb", "2i", 0.4918, 0.2001, 0.5293], ["O", "2i", 0.1919, 0.3161, 0.9904], ["O", "2i", 0.2074, 0.7086, 0.0264], ["O", "2i", 0.2921, 0.9135, 0.3591], ["O", "2i", 0.3344, 0.015, 0.6222]], "relaxed_in": "r²SCAN+rVV10", "starting_structure": "a calculated one from the Materials Project"}, "values": {"mean_charges_e": {"Cs": 0.79, "Pb": 1.0, "O": -1.29}, "mean_basin_volumes_Å3": {"Cs": 35.5, "Pb": 32.9, "O": 17.1}}, "ground_state": {"method": "r²SCAN+rVV10", "program": "our DFT code", "energy_above_hull_meV_per_atom": 0, "magnetic_order": "none"}, "run_times": {"this_property": ["Our DFT code, r²SCAN+rVV10 single point with Bader charges (20 atoms, 80 k-points): 23 s on 16 vCPUs (AMD EPYC)."]}}